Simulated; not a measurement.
{"formula": "CaMgSi", "space_group": "Pnma", "property": "sound speeds, the Debye temperature, and rough estimates of the thermal conductivity", "method": {"name": "Christoffel's equation for sound, starting from the crystal as relaxed in MS2", "program": "VASP 6.6.1", "run_in": "MS2", "by_quantity": ["Debye temperature, longitudinal speed of sound, transverse speed of sound: MS2, from the elastic constants"], "in_general": "The elastic constants, from strained cells in the ground state's own method, give the speeds and the Debye temperature. Cahill's model gives the conductivity of a glass, and Slack's formula a rough one for the crystal, with no scattering calculated and the anharmonicity guessed from Poisson's ratio. In our test on 51 measured crystals, with r²SCAN's elastic constants, Slack's was typically off by a factor of 2.6, either way. The ground state's own program gives the stresses. Our own scripts fit the elastic constants to them, and apply the published formulas."}, "structure": {"cell": {"a": 7.436, "b": 4.405, "c": 8.272}, "sites": [["Ca", "4c", 0.0197, 0.25, 0.1803], ["Mg", "4c", 0.1441, 0.25, 0.5628], ["Si", "4c", 0.2709, 0.25, 0.8836]], "relaxed_in": "MS2", "starting_structure": "a measured one from the Crystallography Open Database"}, "values": {"longitudinal_sound_speed_of_a_polycrystal_in_km/s": 7.16, "shear_sound_speed_of_a_polycrystal_in_km/s": 4.49, "Debye_mean_of_the_sound_speeds_in_km/s": 4.93, "highest_sound_speed_in_any_direction_in_km/s": 7.58, "lowest_sound_speed_in_any_direction_in_km/s": 4.03, "acoustic_impedance_of_a_polycrystal_in_MRayl": 16.2, "Debye_temperature_from_the_elastic_constants_in_K": 519, "least_lattice_thermal_conductivity_at_300_K_by_Cahill's_model_in_W/(m_K)": 0.96, "lattice_thermal_conductivity_at_300_K_by_Slack's_formula_in_W/(m_K)": 17.9}, "notes_on_the_results": {"notes": ["Sound, from the elastic constants by VASP's MS2: in a polycrystal 7.16 km/s lengthwise and 4.49 in shear, from a bulk modulus of 55.3 GPa, a shear modulus of 45.6 GPa and a density of 2.27 g/cm³. Its acoustic impedance is 16.2 MRayl.", "The three waves' speeds in km/s are 7.22, 4.49 and 4.40 along a; 7.39, 4.89 and 4.49 along b; 6.59, 4.89 and 4.40 along c. Over all directions they range from 4.03 to 7.58.", "Debye temperature: 519 K, from a mean speed of 4.93 km/s, which is over the single crystal's directions and weights the slowest waves most.", "Cahill's model gives 0.96 W/(m K) at 300 K for the conductivity that its lattice would have as a glass, which is roughly the least that it could have.", "Slack's formula gives 18 W/(m K) at 300 K, for 12 atoms in the primitive cell and a Grüneisen parameter of 1.20, which is only guessed from Poisson's ratio, 0.18. No scattering of phonons was calculated."]}, "run_times": {"this_calculation": ["The learned potential PET-OMat, finite-difference Hessian to precondition DFT's relaxation, 6 runs (12 atoms): 8 to 10 s each on 4 vCPUs (Intel Xeon), summing to 50 s.", "VASP, MS2 relaxation in a fixed cell for the elastic constants, 6 runs (12 atoms, 728 k-points): from 7.1 min (2 steps) to 13 min (3 steps) on 32 vCPUs, summing to 56 min.", "Together these used 30 vCPU-hours."]}}